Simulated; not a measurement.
{"formula": "Re3N", "space_group": "P-6m2", "property": "relaxed structure and formation energy", "method": {"name": "r²SCAN", "program": "our DFT code", "known_error": "On compounds other than oxides and halides in our tests, it missed measured formation enthalpies by 0.06 eV per atom and volumes by 1.6% on average. Its competing phases and elements may have used any of our builds. Put on one zero, their energies agreed within 0.13 meV per atom in nine of ten, but about one magnetic run in fifty ended in another state."}, "notes": ["A learned potential took the relaxation's first steps, and DFT finished it. No distortion of lower symmetry was looked for, except any that an order of spins or orbitals brings, so the crystal may be unstable against one.", "The values with spin–orbit coupling rest on a further run, with no atom moved. All the others leave it out. In our tests on six compounds, our DFT code and VASP differed by 0.01 eV per atom on average in the coupling's effect on the formation energy.", "The hull is built from a list of measured and predicted phases of these elements, in the same method. Most of those were relaxed by a learned potential and then loosely by DFT, which in a few left the potential's cell as it was.", "In our tests the cohesive energies of 22 transition metals missed by 0.4 eV per atom on average, and a compound carries its elements' errors in proportion.", "The states at the Fermi level are averaged over about 0.1 eV.", "A label such as Re1 counts that element's sites, in the structure's order.", "The formation energy is relative to hcp Re and N₂ molecules.", "Our list of phases has no other structure of this formula, so none was compared."], "values": {"formation_energy_eV_per_atom": -0.103, "energy_above_hull_meV_per_atom": 0, "cohesive_energy_eV_per_atom": 6.96, "band_gap_eV": 0.0, "states_at_fermi_level_per_eV_per_atom": 0.42, "unenhanced_sommerfeld_coefficient_mJ_per_K2_per_mol_of_atoms": 0.99, "density_g_per_cm3": 19.46, "volume_Å3_per_atom": 12.21, "magnetic_order": "none", "formation_energy_with_spin_orbit_eV_per_atom": -0.066, "band_gap_with_spin_orbit_eV": 0.0, "states_at_fermi_level_with_spin_orbit_per_eV_per_atom": 0.43, "dimensions_of_bonding": 3, "is_polar": false, "nearest_neighbours_Å": {"Re–N": 2.15, "Re–Re": 2.69}, "neighbours": {"Re1": "12 Re (6 at 2.69 and 6 at 2.81 Å) [anticuboctahedron]", "Re2": "3 N at 2.15 Å and 10 Re (3 at 2.69, 6 at 2.81 and 1 at 2.83 Å)", "N": "6 Re at 2.15 Å [NRe₆ trigonal prism]"}, "lowest_mixture_of_other_formulas": [{"formula": "Re2N", "space_group": "P6_3/mmc", "share_of_atoms": 0.75, "formation_energy_eV_per_atom": -0.052, "structure_is_from": "the Materials Project"}, {"formula": "Re", "share_of_atoms": 0.25}], "energy_above_that_mixture_meV_per_atom": -64}, "structure": {"cell": {"a": 2.813, "c": 7.131}, "sites": [["Re", "1a", 0, 0, 0], ["Re", "2h", "1/3", "2/3", 0.3014], ["N", "1b", 0, 0, 0.5]], "relaxed_in": "r²SCAN", "before_relaxation": {"source": "a calculated one from the Materials Project", "space_group": "P-6m2", "cell": {"a": 2.822, "c": 7.148}, "sites": [["Re", "1a", 0, 0, 0], ["Re", "2h", "1/3", "2/3", 0.3011], ["N", "1b", 0, 0, 0.5]]}}, "measured": ["The measured bulk modulus is 395 GPa, on a polycrystal (quoted by Friedrich et al., Materials, 2011)."], "notes_on_the_results": {"notes": ["Through its 3 N, Re2 shares a face with 1 Re, and corners with 12 Re (Re–N–Re 81 to 136°).", "The relaxed crystal is itself among the listed phases, one from the Materials Project, and the Materials Project or the COD lists a sample in its space group.", "No lower state came from starting with parallel spins."]}, "run_times": {"relaxation_and_ground_state": ["Our DFT code, r²SCAN single point, 4 runs (4 atoms): from 5 s (735 k-points, light settings) to 8 s (735 k-points, spin-polarised, light settings) on 4 vCPUs (AMD EPYC), summing to 26 s.", "Our DFT code, r²SCAN relaxation (4 atoms, 1,014 k-points, 5 steps): 8 s on 4 vCPUs (AMD EPYC).", "Our DFT code, r²SCAN relaxation (4 atoms, 5,760 k-points, 6 steps): 11 s on 16 vCPUs (AMD EPYC).", "Our DFT code, r²SCAN single point with band energies (4 atoms, 1,176 k-points, bands at 304 k-points): 10 s on 4 vCPUs (AMD EPYC).", "Our DFT code, r²SCAN single point with density of states (4 atoms, 3,200 k-points): 16 s on 4 vCPUs (AMD EPYC).", "Our DFT code, r²SCAN+SOC single point with density of states (4 atoms, 3,200 k-points): 11 s on 16 vCPUs (AMD EPYC).", "Together these used 9.9 vCPU-minutes."]}}